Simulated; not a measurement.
{"formula": "SrMgFe(PO4)2", "space_group": "P-1", "property": "refractive index and optical absorption", "method": {"name": "r²SCAN+U by independent particles, moved to HSE06's gap, without excitons, local fields, phonons or spin–orbit coupling", "program": "dft", "known_error": "We have no test on magnets, and in our tests on 54 other crystals with direct gaps over 1.2 eV, it missed the refractive index measured below the gap by 3% on average."}, "notes": ["In a magnet one shift for all transitions is crude, and those within an ion's own shell, which colour many such crystals, are missing.", "The onsets share the error of HSE06's gap. In our tests on 44 magnetic insulators of 3d metals, HSE06 missed the measured gap, mostly an edge of absorption, by 0.7 eV on average, and was usually too wide.", "The remaining notes are on the crystal's structure and ground state.", "In our tests on oxides, the gap in r²SCAN with a U missed measured ones by 0.5 eV on average, and was about as often too wide as too narrow.", "r²SCAN+U can choose the wrong magnetic order, or give one to a crystal that really has none."], "structure": {"cell": {"a": 5.528, "b": 6.667, "c": 9.347, "alpha": 109.94, "beta": 101.43, "gamma": 98.19}, "sites": [["Sr", "2i", 0.2441, 0.2013, 0.4461], ["Mg", "2i", 0.4978, 0.4084, 0.1498], ["Fe", "2i", 0.1318, 0.8448, 0.0557], ["P", "2i", 0.1123, 0.5774, 0.2671], ["P", "2i", 0.3414, 0.026, 0.8009], ["O", "2i", 0.117, 0.9493, 0.8606], ["O", "2i", 0.1251, 0.416, 0.1039], ["O", "2i", 0.1483, 0.4778, 0.7036], ["O", "2i", 0.1662, 0.8096, 0.2696], ["O", "2i", 0.2486, -0.0025, 0.63], ["O", "2i", 0.3321, 0.5469, 0.3818], ["O", "2i", 0.4577, 0.1138, 0.1825], ["O", "2i", 0.4794, 0.2683, 0.913]], "relaxed_in": "r²SCAN+U (U = 2.5 eV on Fe)", "starting_structure": "a calculated one from the Materials Project"}, "values": {"refractive_index_at_long_wavelengths": 1.69, "electronic_permittivity": 2.84, "refractive_index_at_589_nm": 1.7, "refractive_index_at_589_nm_by_polarisation": {"at 38° from b": 1.69, "at 19° from c": 1.7, "at 40° from a": 1.71}, "birefringence_at_long_wavelengths": 0.02, "birefringence_at_589_nm": 0.021, "abbe_number": 62, "onset_of_direct_absorption_at_1_per_μm_eV": 4.07, "onset_above_band_gap_eV": 0.05, "onset_of_direct_absorption_at_10_per_μm_eV": 7.17, "direct_absorption_at_589_nm_per_μm": 0, "efficiency_of_an_ideal_solar_cell_0.5_μm_thick_by_direct_absorption_percent": 0.0}, "ground_state": {"method": "r²SCAN+U", "program": "dft", "energy_above_hull_meV_per_atom": 8, "magnetic_order": "antiferromagnetic"}, "notes_on_the_results": {"notes": ["Every transition is moved up by 0.69 eV, which makes the least direct gap 4.02 eV, as in HSE06. That is also its band gap.", "The transition across r²SCAN+U's least direct gap is forbidden or nearly so: its Kane energy 2|p|²/m is under 0.01 eV. No transition at that point up to 3.0 eV higher has a mean Kane energy of 1 eV.", "Some polarisation reaches 1 per μm at 4.05 eV, and each has done so by 5.69 eV. But they don't all reach it at once until 6.17 eV."]}, "run_times": {"this_property": ["HSE06 single point with band energies (52 atoms, 12 k-points, bands at 6 k-points, spin-polarised): 92 s on 32 vCPUs (AMD EPYC).", "r²SCAN+U single point with independent-particle optics, 2 runs (52 atoms, 80 k-points, spin-polarised): 3.8 min (1 k-point for the optics, 117 empty bands) and 55 min (180 empty bands) on 16 vCPUs (AMD EPYC).", "Together these used 17 vCPU-hours."]}}